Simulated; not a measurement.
{"material": "amorphous Sn₅₁Al₃₀Ga₁₉ oxide", "nominal_atomic_percent": {"Al": 10.89, "Ga": 6.9, "O": 63.7, "Sn": 18.51}, "how_its_cells_were_made": "The learned potential PET-MAD-S 1.6 cooled 6 melts of about 101 atoms (starting temperature 3300 to 3800 K) at 74 to 84 K/ps, with its pressure corrected to DFT's, to 45% of their starting temperature, and then to 300 K in a few ps. VASP, in r²SCAN+rVV10 without spin, then relaxed each glass's atoms and volume at 0 K. Springs kept the hot anions from pairing. So fast a quench leaves more disorder than a real glass has, and the composition may really crystallise or unmix.", "cell": "Number 2 of 6. One cell's values scatter about the glass's.", "atoms_in_the_cell": {"Al": 11, "Ga": 7, "O": 63, "Sn": 18}, "structure": {"method": "A learned potential's quench, last relaxed in r²SCAN+rVV10 by our DFT code.", "cubic_cell_side_angstrom": 10.647, "positions_angstrom": {"Al": [[0.72, 10.07, 9.31], [7.37, 0.2, 3.94], [6.39, 1.36, 6.49], [4.12, 3.21, 7.46], [4.55, 5.54, 8.91], [9.49, 1.33, 5.61], [7.77, 2.21, 10.42], [3.17, 8.56, 2.94], [3.37, 4.34, 4.6], [9.13, 3.94, 2.16], [0.67, 5.25, 6.53]], "Ga": [[6.35, 7.85, 3.13], [9.04, 4.22, 5.15], [0.54, 7.12, 4.43], [8.33, 8.1, 5.53], [1.5, 5.04, 2.18], [8.86, 9.42, 0.24], [9.95, 7.03, 1.34]], "O": [[7.01, 9.52, 2.69], [0.24, 1.39, 6.79], [1.57, 8.58, 3.63], [7.98, 3.83, 3.49], [0.28, 3.7, 2.25], [8.39, 5.64, 9.09], [3.01, 6.34, 8.63], [7.08, 9.56, 5.25], [5.44, 9.28, 0.37], [7.43, 4.43, 6.08], [6.19, 6.44, 2.01], [8.22, 7.69, 10.63], [8.58, 2.47, 8.85], [3.86, 8.85, 8.66], [10.13, 2.73, 4.75], [8.08, 1.38, 6.49], [9.87, 8.44, 4.59], [6.1, 1.41, 4.71], [5.24, 6.16, 10.37], [6.04, 1.65, 10.48], [9.02, 2.64, 0.97], [0.42, 1.18, 9.61], [9.8, 8.87, 1.77], [3.45, 7.61, 1.47], [1.79, 6.75, 5.82], [4.71, 1.46, 2.1], [5.82, 2.69, 7.48], [9.73, 4.13, 7.09], [0.26, 3.79, 10.06], [4.69, 8.41, 3.85], [8.78, 5.54, 1.47], [4.73, 7.24, 6.42], [1.5, 4.11, 7.86], [3.03, 5.39, 3.17], [3.29, 9.46, 6.07], [10.08, 5.77, 5.22], [0.45, 6.53, 7.9], [9.81, 9.27, 9.29], [0.67, 0.7, 1.97], [7.0, 6.99, 4.71], [0.12, 6.74, 10.37], [8.28, 7.81, 7.26], [9.17, 0.27, 4.22], [1.52, 0.55, 4.33], [3.06, 1.87, 6.92], [6.98, 3.93, 10.2], [5.39, 0.0, 7.06], [7.24, 1.4, 2.52], [4.0, 3.8, 9.17], [5.95, 5.42, 7.89], [1.56, 9.7, 7.81], [3.24, 10.06, 2.05], [0.42, 6.42, 2.67], [4.03, 4.52, 6.29], [8.01, 0.32, 0.19], [2.44, 2.42, 1.06], [1.6, 9.31, 10.57], [5.03, 3.89, 1.51], [5.22, 4.48, 4.17], [3.57, 0.76, 9.72], [1.65, 4.23, 5.28], [2.47, 5.18, 0.58], [3.12, 2.6, 4.08]], "Sn": [[5.22, 9.04, 5.77], [2.61, 7.87, 7.27], [10.54, 2.75, 8.31], [0.38, 2.25, 0.73], [4.29, 5.79, 1.52], [6.23, 0.17, 1.23], [1.38, 5.41, 9.49], [5.82, 5.61, 5.84], [9.43, 7.31, 8.77], [0.06, 9.93, 3.32], [1.52, 2.25, 5.43], [7.23, 5.86, 0.18], [3.45, 0.05, 7.79], [4.27, 2.5, 0.12], [2.69, 1.18, 2.68], [6.05, 2.9, 3.21], [3.52, 9.27, 0.03], [7.52, 4.07, 8.11]]}}, "density": {"method": "The volume that VASP's r²SCAN+rVV10 gave after the learned potential's quench.", "known_error": "It was 4% from the measured density (root mean square) in 45 oxide glasses and dense films.", "g_per_cm3": 5.41}, "thermal_conductivity": {"method": "Calculated by the harmonic theory of Allen and Feldman, in r²SCAN+rVV10 without spin, by our plane-wave PAW DFT code. That relaxed the cell's atoms again at its volume, to 0.003 eV/Å, and found its force constants by perturbation theory, at 500 eV and Γ. They were interpolated to 4×4×4 wavevectors, with the long-ranged forces of the Born charges. A mode's diffusivity sums its couplings to the others by the heat flux, and we gave that sum's delta function a Gaussian's standard deviation of 1.2 meV, which is four spacings of the lower half of the modes. The modes have Bose–Einstein statistics, and the structure is frozen at every temperature. Anharmonicity, the long free paths of sound waves, any electrons' heat and a film's interfaces are left out.", "known_error": "It usually reads low, and it failed its check on films. For about 55 bulk oxide glasses at room temperature, it gave a median 0.8 of the measured value, and 0.65 to 1.1 for eight in ten. About a quarter of those were measured as diffusivities, which we multiplied by our own heat capacities. For 19 oxide and nitride films the median was 0.8 too, but that range was 0.5 to 1.6, and it predicted the changes between one laboratory's films no better than assuming none. In–Zn and In–Ga–Zn oxides read 0.45 to 0.75, and no oxide of Hf or Zr could be checked. Other temperatures are nearly unchecked, and the cold values can be much lower still, as Si₃N₄'s was at 100 K.", "at_300_k_w_per_m_k": 0.82, "along_x_y_and_z_at_300_k_w_per_m_k": [0.808, 0.854, 0.799], "by_temperature_w_per_m_k": {"100 K": 0.403, "150 K": 0.562, "200 K": 0.678, "250 K": 0.761, "300 K": 0.82, "400 K": 0.896, "500 K": 0.939, "600 K": 0.964}}, "dielectric_response": {"method": "Perturbation theory in r²SCAN+rVV10 by our DFT code, on a shifted 2×2×2 mesh, with the ions' part from the harmonic modes at Γ. One soft mode can dominate that part in a cell.", "known_error": "These weren't themselves checked against measurements. In 356 oxide cells both constants were a median 2% above those of a method in VASP, whose static constant erred by about 25% against measured oxides. That one was 1.6 to 1.8 times too high for five of nine films with much La or Zr, and only 0.4 to 0.6 of the four highest measured constants, those of Nb₂O₅, SrTa₂O₆, LaLuO₃ and a bismuth borate.", "electronic_dielectric_constant": 3.66, "static_dielectric_constant": 11.1, "mean_born_charges_e": {"Al": 2.86, "Ga": 2.97, "O": -1.97, "Sn": 4.01}}, "run_times": ["r²SCAN+rVV10 relaxation, perturbation theory with a field and Allen–Feldman sums in our DFT code (99 atoms): 519 s on 16 vCPUs (AMD EPYC)."]}